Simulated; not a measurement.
{"formula": "Fr2TlFeO4", "space_group": "I-4", "property": "refractive index and optical absorption", "method": {"name": "r²SCAN+U by independent particles, moved to HSE06's gap, without excitons, local fields, phonons or spin–orbit coupling", "program": "dft", "known_error": "We have no test on magnets, and in our tests on 54 other crystals with direct gaps over 1.2 eV, it missed the refractive index measured below the gap by 3% on average."}, "notes": ["In a magnet one shift for all transitions is crude, and those within an ion's own shell, which colour many such crystals, are missing.", "The onsets share the error of HSE06's gap. In our tests on 44 magnetic insulators of 3d metals, HSE06 missed the measured gap, mostly an edge of absorption, by 0.7 eV on average, and was usually too wide.", "The remaining notes are on the crystal's structure and ground state.", "Nearly all the compounds of Fr from which the hull is built are copies of like elements' compounds, so a missing competing phase is likelier than usual.", "In our tests on oxides, the gap in r²SCAN with a U missed measured ones by 0.5 eV on average, and was about as often too wide as too narrow.", "r²SCAN+U can choose the wrong magnetic order, or give one to a crystal that really has none."], "values": {"refractive_index_at_long_wavelengths": 2.04, "electronic_permittivity": 4.15, "refractive_index_at_589_nm": 2.18, "refractive_index_at_589_nm_by_polarisation": {"across c": 2.2, "along c": 2.13}, "birefringence_at_long_wavelengths": 0.068, "birefringence_at_589_nm": 0.073, "abbe_number": null, "onset_of_direct_absorption_at_1_per_μm_eV": 2.71, "onset_above_band_gap_eV": 0.13, "onset_of_direct_absorption_at_10_per_μm_eV": 2.92, "direct_absorption_at_589_nm_per_μm": 0, "efficiency_of_an_ideal_solar_cell_0.5_μm_thick_by_direct_absorption_percent": 8.1}, "structure": {"cell": {"a": 6.358, "c": 8.384}, "sites": [["Fr", "2a", 0, 0, 0], ["Fr", "2c", 0, 0.5, 0.25], ["Tl", "2b", 0, 0, 0.5], ["Fe", "2d", 0, 0.5, 0.75], ["O", "8g", 0.1063, 0.2729, 0.6305]], "relaxed_in": "r²SCAN+U (U = 2.5 eV on Fe)", "starting_structure": "a guess, made by putting other elements into another crystal's structure, with its cell estimated from like compounds, by learned potentials and a fit to DFT's volumes"}, "ground_state": {"method": "r²SCAN+U", "program": "dft", "energy_above_hull_meV_per_atom": 32, "magnetic_order": "antiferromagnetic"}, "notes_on_the_results": {"notes": ["Every transition is moved up by 0.91 eV, which makes the least direct gap 2.70 eV, as in HSE06. The band gap in HSE06 is 2.58 eV, and without phonons nothing is absorbed between the two.", "The transition across r²SCAN+U's least direct gap is allowed: its Kane energy 2|p|²/m is 2.00 eV, as a mean over polarisations (2.3 across c and 1.4 along c). That is summed over the 3 transitions within about 0.03 eV of the lowest.", "The polarisations' onsets lie close together: their spread, from where one reaches 1 per μm to where all do, is 0.02 eV.", "Up to 10 eV, the mean ε₂, smoothed by 0.1 eV, has 7 peaks, of which the lowest in energy and the most prominent are 3.0 at 3.6 eV, 2.5 at 4.5 eV, 2.5 at 5.1 eV and 3.0 at 9.3 eV.", "The mean index rises by 0.1824 from 656 to 486 nm, for an Abbe number of 6.5, which doesn't count, since the crystal absorbs at or near those wavelengths.", "Sunlight (AM1.5G) offers 5.2 mA/cm² above the band gap of 2.58 eV, of which a film 500 nm thick on a mirror, with no reflection at its front, absorbs 3.9 by direct transitions. With only the radiative loss of a perfect absorber with that gap, a film's efficiency would be 8.1%."]}, "run_times": {"this_property": ["HSE06 single point with band energies (16 atoms, 18 k-points, bands at 4 k-points, spin-polarised): 30 s on 32 vCPUs (Intel Xeon).", "r²SCAN+U single point with independent-particle optics, 2 runs (16 atoms, 108 k-points, spin-polarised): 38 s (1 k-point for the optics, 37 empty bands) and 10 min (75 empty bands, k·p interpolation between the k-points) on 16 vCPUs (Intel Xeon).", "Together these used 3.2 vCPU-hours."]}}